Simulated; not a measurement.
{"formula": "Ni4Rh4Cu", "space_group": "I4/mmm", "property": "magnetocrystalline anisotropy and orbital moments", "method": {"name": "r²SCAN with spin–orbit coupling, in the projected form, by second variation, summed by tetrahedra, without the spins' canting", "program": "dft", "known_error": "On 20 ferromagnetic metals in our tests, given their measured structures and orders, it had the measured easy direction for 16 and the anisotropy constant within a factor of two for 10, but another order can reverse its sign. r²SCAN has no unique form for spins that can tilt. On 60 random magnets with small cells, in the DFT code but with smearing, older PAW data and coarser k-meshes, the spin–orbit part in its multicollinear form, which we trust less, differed from the projected form's by a median of 21%, and had the other sign for 6."}, "notes": ["The anisotropy field is 2K/M, the magnetic hardness is √(K/μ₀M²), and the bound on the energy product is for a coercivity as large as that field.", "The anisotropy is for 0 K, and includes the dipolar energy. We haven't tested the orbital moments against measurements.", "The remaining notes are on the crystal's structure and ground state.", "r²SCAN can give a metal moments that are too large, or that the real one lacks, and can choose the wrong order."], "caution": "The crystal's structure or ground state is in some doubt; see the notes after the results.", "structure": {"cell": {"a": 7.82, "c": 3.632}, "sites": [["Ni", "8i", 0.3402, 0, 0], ["Rh", "8h", 0.3319, 0.3319, 0], ["Cu", "2a", 0, 0, 0]], "relaxed_in": "r²SCAN", "starting_structure": "a calculated one from the Alexandria database"}, "values": {"anisotropy_constant_MJ_per_m3": 4.42, "anisotropy_energy_meV_per_magnetic_atom": 0.38, "easy_axis": "c", "direction_is_clear_of_the_k_point_error": true, "anisotropy_field_T": 15, "magnetic_hardness_parameter": 3.15, "bound_on_the_energy_product_kJ_per_m3": 111, "spin_magnetisation_T": 0.75, "orbital_moments_μB": {"spins along c": {"Ni": 0.065, "Rh": 0.066, "Cu": 0.006}, "spins along a": {"Ni": 0.058, "Rh": 0.062, "Cu": 0.001}}}, "ground_state": {"method": "r²SCAN", "program": "dft", "energy_above_hull_meV_per_atom": 35, "magnetic_order": "ferromagnetic"}, "notes_on_the_results": {"notes": ["Spin–orbit coupling is added to the collinear state by second variation. In r²SCAN the spin moments within atomic spheres are Ni 0.93, Rh 0.93, Cu 0.09 μB. The magnetic atoms are taken to be those of Ni and Rh.", "The easy axis is c. Spins at right angles to it, along a, cost 0.383 meV per magnetic atom more, so K = 4.42 MJ/m³, to within about 0.19 from the k-points and how they are summed.", "In meV per magnetic atom, the energy along a less that along c is made of +0.350 from spin–orbit coupling in second variation with smearing, +0.033 from removing the smearing and +0.000 from the dipolar fields between the atoms (without a sample's shape). Half the change in each element's spin–orbit energy is Ni +0.065, Rh +0.267, Cu +0.009. That splits what two elements cause together equally between them, and would add up to the first part if second order were exact.", "Orbital moments are means over a site's atoms, projected on orthogonalised (Löwdin) atomic orbitals, in second variation, and positive where parallel to the atom's spin.", "The dipolar part is summed over the spin density of the run without spin–orbit coupling. It leaves out each atom's field on itself, taking an atom to be all the points that lie nearest to it.", "In its projected form, r²SCAN sees the spin density only along the direction that is being tested, so a tilt of the spins away from that direction has no exchange field. Symmetry lets the spins cant when they lie along some of these directions. The projected form leaves out the energy of that canting, which can exceed the whole anisotropy, and reverse its sign.", "The finest k-mesh has 2,880 points. The directions' energies are summed on it by tetrahedra, which have no smearing but converge more slowly with the k-mesh. The density, the spin and orbital moments and the elements' shares have a Gaussian smearing of 0.1 eV. The PAW data and the cutoff, of 528 eV, are the defaults of the DFT code.", "The remaining notes are on the crystal's structure and ground state.", "The ground state leaves out spin–orbit coupling, which is strong on Rh, and can change or remove the moments, and with them the order and any gap."]}, "run_times": {"this_property": ["r²SCAN single point (9 atoms, 360 k-points, spin-polarised): 48 s on 4 vCPUs (Intel Xeon).", "NumPy and SciPy, dipolar sum over the spin density: 8 s on 4 vCPUs (Intel Xeon).", "r²SCAN single point with force-theorem magnetic anisotropy, continued from the converged state (9 atoms, 360 k-points, 2,880-point k-mesh for the non-self-consistent bands, spin-polarised): 5.5 min on 4 vCPUs (Intel Xeon).", "Together these used 26 vCPU-minutes."]}}